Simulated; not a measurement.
{"formula": "Y6FeSi2S14", "space_group": "P3", "property": "electronic permittivity and Born charges", "method": {"name": "HSE06 perturbation theory, with the ions held, on the structure from r²SCAN, in its magnetic order and averaged over that order's domains", "program": "dft", "known_error": "In our tests of HSE06 on 15 magnetic insulators, beside four in which it gave no value or didn't finish, the electronic permittivity was typically 6% from the measured one, and no crystal's mean error was much over 10%, except in two compounds of Eu, whose values were 20 and 51% too high."}, "notes": ["The indices and the reflectance, at normal incidence, hold well below the gap and above the vibrations, and the polarisability is by Clausius and Mossotti's relation. A single permittivity is a mean over directions, and the single index and the reflectance follow from the mean electronic permittivity. The principal indices are listed lowest first, and the birefringence is their spread.", "Tensors have x along a and y in the plane of a and b, and a Born tensor is that of the atom at its site's listed position, with a row for each direction of the field. An element's sites are numbered in the structure's order.", "The structure's stability wasn't tested in HSE06.", "The remaining notes are on the crystal's structure and ground state.", "r²SCAN can choose the wrong magnetic order, or give one to a crystal that really has none."], "caution": "Some of these results are doubtful; see the notes after them.", "structure": {"cell": {"a": 9.82, "c": 5.695}, "sites": [["Y", "3d", 0.1311, 0.358, 0], ["Y", "3d", 0.356, 0.2253, 0.4982], ["Fe", "1a", 0, 0, 0.7859], ["Si", "1b", "1/3", "2/3", 0.4159], ["Si", "1c", "2/3", "1/3", 0.9094], ["S", "1b", "1/3", "2/3", 0.7841], ["S", "1c", "2/3", "1/3", 0.278], ["S", "3d", 0.0927, 0.2463, 0.5449], ["S", "3d", 0.1057, 0.5832, 0.2678], ["S", "3d", 0.2478, 0.1568, 0.0244], ["S", "3d", 0.5233, 0.1057, 0.7617]], "relaxed_in": "r²SCAN", "starting_structure": "a calculated one from the Materials Project"}, "values": {"electronic_permittivity": 6.35, "refractive_index": 2.52, "principal_refractive_indices": [2.519, 2.519, 2.521], "birefringence": 0.002, "reflectance_below_the_gap": 0.186, "electronic_polarisability_Å3_per_formula_unit": 72.8, "electronic_permittivity_tensor": [[6.35, 0, 0], [0, 6.35, 0], [0, 0, 6.36]], "born_charges_e": [{"site": "Y1", "mean": 3.94, "tensor": [[3.49, -0.16, 0.27], [-0.03, 4.64, 0.53], [0.19, 0.33, 3.69]]}, {"site": "Y2", "mean": 3.98, "tensor": [[4.26, 0.46, 0.47], [0.55, 3.81, -0.03], [-0.03, -0.27, 3.88]]}, {"site": "Fe", "mean": 1.86, "tensor": [[1.9, -0.03, 0], [0.03, 1.9, 0], [0, 0, 1.79]]}, {"site": "Si1", "mean": 2.93, "tensor": [[2.73, 0.18, 0], [-0.18, 2.73, 0], [0, 0, 3.33]]}, {"site": "Si2", "mean": 2.91, "tensor": [[2.72, 0.19, 0], [-0.19, 2.72, 0], [0, 0, 3.27]]}, {"site": "S1", "mean": -2.05, "tensor": [[-1.81, -0.05, 0], [0.05, -1.81, 0], [0, 0, -2.53]]}, {"site": "S2", "mean": -2.1, "tensor": [[-1.83, -0.06, 0], [0.06, -1.83, 0], [0, 0, -2.64]]}, {"site": "S3", "mean": -2.46, "tensor": [[-2.88, -0.12, 0.04], [-0.21, -1.89, 0.17], [-0.03, 0.19, -2.6]]}, {"site": "S4", "mean": -2.08, "tensor": [[-2.49, 0.14, 0.02], [0.2, -2.06, -0.18], [0.13, -0.14, -1.7]]}, {"site": "S5", "mean": -2.52, "tensor": [[-2.33, 0.57, -0.33], [0.44, -2.5, -0.37], [-0.4, -0.28, -2.73]]}, {"site": "S6", "mean": -2.04, "tensor": [[-2.29, -0.31, 0.17], [-0.22, -2.23, -0.08], [0.19, 0.06, -1.61]]}]}, "ground_state": {"method": "r²SCAN", "program": "dft", "energy_above_hull_meV_per_atom": 0, "magnetic_order": "antiferromagnetic", "kind_of_order_is_decided_in_this_method": false}, "notes_on_the_results": {"notes": ["Where the gap without exact exchange is narrow or closed, as it is here, HSE06's electronic permittivity can be far off.", "The remaining notes are on the crystal's structure and ground state.", "The magnetic order is undecided, since the lowest states are too close to rank with confidence.", "A distortion to a lower symmetry strains the crystal by up to 0.4% and shifts atoms by up to 0.04 Å, which is averaged out in the structure that is given.", "Without a U, the gap in r²SCAN of a compound with moments on an open d shell can be several times too narrow."]}, "run_times": {"this_property": ["HSE06 single point (46 atoms, 12 k-points, spin-polarised): 3.5 min on 16 vCPUs (AMD EPYC).", "HSE06 DFPT permittivity and Born charges with their ground state (46 atoms, 12 k-points, further k-points of its own for the field's response, spin-polarised): 76 min on 32 vCPUs (Intel Xeon).", "Together these used 42 vCPU-hours."]}}